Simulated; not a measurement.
{"formula": "Rh2Pt", "space_group": "Pnma", "property": "optical response and colour of a metal", "method": {"name": "r²SCAN", "program": "dft", "known_error": "In our tests on 21 metals, its reflectance near 633 nm missed the measured one by 4 percentage points in the median, but by 19 to 28 in copper, TiN and AuAl₂, and in an earlier test by 38 in VN."}, "notes": ["The spectrum is that of independent particles, without local fields or spin–orbit coupling. The free electrons' damping isn't calculated, but taken as 0.1 eV. The transitions between bands are smeared by 0.1 eV, and their lifetimes, which would smooth peaks and dips, are left out.", "A reflectance is a flat surface's at normal incidence, and the colour is that of its mirror reflection in daylight. They and ε are means over polarisations. The film is free-standing and has that mean ε, and the sunlight is AM1.5G. The sphere is far smaller than the wavelength, and a value for a range is a mean over photon energy.", "The lowest plasmon is taken as the first energy at which ε₁ rises through zero with an ε₂ under 2, or under 5 if that zero is sharp."], "structure": {"cell": {"a": 5.442, "b": 3.846, "c": 8.161}, "sites": [["Rh", "4c", 0.1236, 0.25, 0.0826], ["Rh", "4c", 0.1244, 0.25, 0.7528], ["Pt", "4c", 0.1264, 0.25, 0.4147]], "relaxed_in": "r²SCAN", "starting_structure": "a calculated one from the Open Quantum Materials Database"}, "values": {"unscreened_plasma_energy_of_free_electrons_eV": 8.25, "least_unscreened_plasma_energy_over_polarisations_eV": 7.99, "polarisation_of_plasmon_and_onset": "none, as they are those of the mean ε", "lowest_plasmon_eV": null, "interband_onset_eV": null, "reflectance_percent": {"450 nm": 77, "550 nm": 81, "633 nm": 82, "650 nm": 82}, "permittivity_at_633_nm": {"ε1": -35, "ε2": 29}, "interband_ε2": {"0.5 eV": 102, "0.75 eV": 69, "1 eV": 57, "1.25 eV": 46, "1.5 eV": 41, "2 eV": 26, "3 eV": 14, "5 eV": 4.2}, "plasmonic_quality_−ε1/ε2_at_633_nm": 1.2, "colour_CIELAB": {"L*": 92, "a*": 0, "b*": 3, "C*": 3}, "sunlight_absorbed_by_an_opaque_piece_percent": 17, "daylight_through_a_10_nm_film_percent": 12, "width_of_hyperbolic_range_eV": 0.0, "absorption_of_a_small_sphere_in_water_um2_per_um3": {"400 to 700 nm": 7.1, "700 to 1350 nm": 1.5}, "mean_interband_ε2_from_800_to_2500_nm": 59}, "ground_state": {"method": "r²SCAN", "program": "dft", "energy_above_hull_meV_per_atom": 3, "magnetic_order": "none"}, "notes_on_the_results": {"notes": ["The free electrons' plasma energy is 8.25 eV (8.4 along a, 8.3 along b and 8.0 along c). The mean ε₁ first rises through zero at 8.43 eV, but with an ε₂ of 2.1 that is too damped to count as a plasmon. With such a loss a zero counts only if its width is under a fifth of its energy, and this one's width is 4.61 eV. The mean ε has no plasmon up to 24 eV.", "The mean ε₂ of the transitions between bands is already over 1 at 0.3 eV, the lowest energy that is looked at, so no onset is given.", "The absorption of a small sphere of it in water has no strong, clear peak between 0.5 and 5 eV, but rises to 102 μm² per μm³ by 5 eV. The sphere's plasmon needs ε₁ near −3.5 and a small ε₂."]}, "run_times": {"this_property": ["r²SCAN single point with independent-particle optics (12 atoms, 336 k-points, 168-point k-mesh for the optics, 221 bands, k·p interpolation between the k-points): 4.5 min on 4 vCPUs (AMD EPYC)."]}}